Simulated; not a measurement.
{"formula": "TaAsO4", "space_group": "P-1", "property": "spin–orbit splittings at the band edges", "method": {"name": "r²SCAN with spin–orbit coupling", "program": "dft", "known_error": "In our tests on 11 semiconductors with no atom heavier than tellurium, r²SCAN's split-off energies were typically 5% under the measured ones (in Carrier and Wei, arXiv:cond-mat/0403409), while its gaps are usually too narrow, and its spin splittings have had only one test against measurement (Sakano et al., arXiv:1205.3005)."}, "notes": ["The bands, and so the gap, were made self-consistent with spin–orbit coupling, with no atom moved.", "The crystal has an inversion, which with time reversal keeps every level twofold, so no band's spins are split.", "Coordinates of k are in the reciprocal axes of the conventional cell.", "The remaining notes are on the crystal's structure and ground state.", "In a wide-gap oxide of Ti, V, Nb, Ta, Mo or W, the gap in r²SCAN is typically 0 to 15% below the measured edge of absorption, by our tests."], "values": {"r²SCAN_gap_without_the_coupling_eV": 3.11, "r²SCAN_gap_with_the_coupling_eV": 3.06, "valence_top_at": "Γ", "conduction_bottom_at": "zone-boundary point k = (0, 0.5, −0.5)", "valence_spin_splitting_meV": 0, "valence_spin_splitting_coefficient_α_eV_Å": 0, "conduction_spin_splitting_meV": 0, "conduction_spin_splitting_coefficient_α_eV_Å": 0}, "structure": {"cell": {"a": 5.475, "b": 7.587, "c": 8.067, "alpha": 102.44, "beta": 91.42, "gamma": 93.42}, "sites": [["Ta", "2i", 0.2328, 0.3364, 0.2002], ["Ta", "2i", 0.2464, 0.3317, 0.6786], ["As", "2i", 0.1294, 0.8633, 0.1376], ["As", "2i", 0.2981, 0.875, 0.6684], ["O", "2i", 0.0189, 0.916, 0.8129], ["O", "2i", 0.0654, 0.8124, 0.3346], ["O", "2i", 0.0695, 0.5477, 0.7512], ["O", "2i", 0.1518, 0.2775, 0.954], ["O", "2i", 0.2684, 0.3392, 0.4534], ["O", "2i", 0.3973, 0.1006, 0.6749], ["O", "2i", 0.4462, 0.5391, 0.2115], ["O", "2i", 0.4864, 0.1609, 0.1769]], "relaxed_in": "r²SCAN", "starting_structure": "a guess, made by putting other elements into another crystal's structure, and relaxing or resizing it with learned potentials"}, "ground_state": {"method": "r²SCAN", "program": "dft", "energy_above_hull_meV_per_atom": 24, "magnetic_order": "none"}, "notes_on_the_results": {"notes": ["Without the coupling, neither edge is a threefold level that lies clear of the other bands, so no split-off energy is given."]}, "run_times": {"this_property": ["r²SCAN+SOC single point with band energies (24 atoms, 36 k-points, with a search for the band edges over many further k-points): 24 s on 16 vCPUs (AMD EPYC)."]}}